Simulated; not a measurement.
{"formula": "Ti4CTe5", "space_group": "C2/m", "property": "one free layer's structure and bands, and the energy to peel it off the crystal", "method": {"name": "r²SCAN+rVV10", "program": "dft", "known_error": "In our tests its exfoliation energies lay within the wide scatter of measurements for three crystals and 35% under the one measurement for a fourth, and of gapless layers only graphene has been compared, whose work function it put 0.3 eV too low."}, "notes": ["The layer's values leave out spin–orbit coupling.", "The layer was relaxed with about 14 Å of vacuum between its images, keeping its symmetry, and wasn't tested for distortions or unstable vibrations. Its cell is converged to about 0.3% by its stress, with any steps made between relaxations in fixed cells.", "The space group and the ground state are the bulk crystal's, as are the sizes of the errors in the later notes, though their warnings about the method hold for the layer too."], "caution": "Some of these results are doubtful; see the notes after them.", "values": {"exfoliation_energy_meV_per_Å2": 28.3, "exfoliation_energy_meV_per_atom": 75, "layer_band_gap_eV": 0.0, "layer_states_at_fermi_level_per_eV_per_atom": 0.47, "layer_work_function_eV": 4.65, "layer_magnetic_order": "none", "layer_thickness_between_outermost_nuclei_Å": 5.51, "layer_strain_when_freed_percent": {"least": -0.6, "greatest": 0.1}, "layer_spacing_in_the_crystal_Å": 8.48, "shortest_contact_between_layers_Å": 3.61}, "structure": {"free_layer": {"layer_group_in_its_standard_setting": "pmmm", "cell": {"a": 3.333, "b": 7.871, "gamma": 90.0}, "columns": ["element", "x", "y", "height_Å"], "atoms": [["Ti", 0.0, 0.5, -2.088], ["Ti", 0.5, 0.3154, 0.0], ["Ti", 0.5, 0.6846, 0.0], ["Ti", 0.0, 0.5, 2.088], ["C", 0.0, 0.5, 0.0], ["Te", 0.5, 0.2436, -2.757], ["Te", 0.5, 0.7564, -2.757], ["Te", 0.0, 0.0, 0.0], ["Te", 0.5, 0.2436, 2.757], ["Te", 0.5, 0.7564, 2.757]], "relaxed_in": "r²SCAN+rVV10"}, "bulk_crystal": {"cell": {"a": 17.402, "b": 3.353, "c": 7.867, "beta": 103.02}, "sites": [["Ti", "4i", 0.1246, 0, 0.0629], ["Ti", "4i", 0.4995, 0, 0.1837], ["C", "2a", 0, 0, 0], ["Te", "2c", 0, 0, 0.5], ["Te", "4i", 0.3374, 0, 0.1758], ["Te", "4i", 0.3403, 0, 0.6615]], "relaxed_in": "r²SCAN+rVV10", "starting_structure": "a calculated one from the Alexandria database"}}, "ground_state": {"method": "r²SCAN+rVV10", "program": "dft", "energy_above_hull_meV_per_atom": 111, "magnetic_order": "none"}, "notes_on_the_results": {"notes": ["The shortest contact between the crystal's layers is Ti–Te, which may be partly a chemical bond, unlike those in the van der Waals crystals of our tests."]}, "run_times": {"this_property": ["r²SCAN+rVV10 single point, 6 runs (10 atoms): from 10 s (119 k-points, cell with vacuum) to 52 s (952 k-points) on 16 vCPUs, summing to 3.0 min.", "r²SCAN+rVV10 single point (10 atoms, 119 k-points, cell with vacuum): 37 s on 4 vCPUs (Intel Xeon).", "r²SCAN+rVV10 relaxation in a fixed cell, 5 runs (10 atoms, 119 k-points, cell with vacuum, 4 steps): 16 to 27 s each on 16 vCPUs, summing to 1.8 min.", "r²SCAN+rVV10 single point with band energies (10 atoms, 119 k-points, bands at 118 k-points, cell with vacuum): 20 s on 16 vCPUs (AMD EPYC).", "Together these used 84 vCPU-minutes."]}}